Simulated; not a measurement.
{"formula": "Na2Te", "space_group": "Fm-3m", "property": "relaxed structure and ground state", "method": {"name": "PBE", "program": "dft", "in_general": "The crystal is relaxed with density functional theory in a plane-wave PAW code, using PBE, a GGA functional, with spin. DFT starts from a learned potential's guess (PET-MAD or PET-OMat) where that lies near the starting structure, and from the starting structure too where the guess goes far. A few collinear magnetic orders are tried wherever a moment survives, and the relaxation keeps the starting symmetry unless such an order lowers it. All this is at 0 K, for perfectly ordered crystals, without zero-point energy, spin–orbit coupling, a Hubbard U or long-range dispersion forces.", "caveats": ["Spin–orbit coupling, which is left out, may narrow this gap. In our tests on 257 tellurides, pooled over methods from PBE and r²SCAN to hybrids and G₀W₀, it took 0.2 eV off the gap in the median, and up to 0.6."]}, "structure": {"cell": {"a": 7.333}, "sites": [["Na", "8c", 0.25, 0.25, 0.25], ["Te", "4a", 0, 0, 0]], "relaxed_in": "PBE", "starting_structure": "a measured one from the Crystallography Open Database", "before_relaxation": {"space_group": "Fm-3m", "cell": {"a": 7.331}, "sites": [["Na", "8c", 0.25, 0.25, 0.25], ["Te", "4a", 0, 0, 0]]}}, "values": {"volume_Å3_per_atom": 32.86, "density_g_per_cm3": 2.92, "formation_energy_eV_per_atom": -0.939, "band_gap_eV": 2.03, "least_direct_gap_eV": 2.03, "magnetic_order": "none"}, "measured": ["Measured at an unlisted temperature: a = 7.331 Å (Klemm et al., Zeitschrift für anorganische und allgemeine Chemie 241, 281, 1939; COD 1538741). Cells that old were often given in kX units, and so may be 0.2% too short. The relaxed volume is 0.1% larger."], "notes_on_the_results": {"notes": ["Relaxed Na₂Te: space group Fm-3m, 3 atoms in the primitive cell, 32.86 Å³ per atom, 2.92 g/cm³", "Neighbours: Na has 4 Te at 3.18 Å [NaTe₄ tetrahedron]. Te has 8 Na at 3.18 Å [TeNa₈ cube]. The shortest Na–Na distance is 3.67 Å.", "Formation energy: −0.939 eV per atom, from bcc Na (space group Im-3m) and trigonal Te (space group P3_121).", "Magnetism: no moments survive from a start with parallel spins.", "Band gap (PBE): 2.03 eV, direct, at Γ. Spin–orbit coupling, which is left out, may narrow this gap. In our tests on 257 tellurides, pooled over methods from PBE and r²SCAN to hybrids and G₀W₀, it took 0.2 eV off the gap in the median, and up to 0.6."]}, "run_times": {"this_calculation": ["The learned potential PET-MAD, first guess at the structure, which DFT may not use (3 atoms): 10 s on 4 vCPUs (AMD EPYC).", "PBE single point, 2 runs (3 atoms): 2 s (7×7×7 k-mesh) and 3 s (5×5×5 k-mesh, spin-polarised) on 4 vCPUs (AMD EPYC).", "PBE relaxation (3 atoms, 5×5×5 k-mesh, 4 steps): 3 s on 4 vCPUs (AMD EPYC).", "PBE single point with band energies, 2 runs (3 atoms, 5×5×5 k-mesh): 2 s (bands at 29 k-points) and 2 s (bands at 2 k-points) on 4 vCPUs (AMD EPYC).", "Together these used 88 vCPU-seconds."]}}